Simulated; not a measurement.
{"formula": "SrTi3(BO3)4", "space_group": "C2", "property": "Bader charges", "method": {"name": "r²SCAN+U (U = 1.4 eV on Ti), with Bader's analysis of the density", "program": "our DFT code", "known_error": "In our tests on over 100 crystals, our DFT code's and VASP's mean charges of an element differed by 0.01 e in the median, and by about 0.3 e at most, in perchlorates, where our DFT code's match a calculation with all the electrons."}, "notes": ["Sites are numbered by element in the order of the structure's list, and are given only where an element's atoms differ by 0.05 e or more.", "A Bader charge is not an oxidation state: in a salt it's usually smaller, and in an alloy it also counts how the atoms share the space.", "Our own script averages the atoms' charges, and gives any maximum of the density on a bond between two like atoms of a non-metal or metalloid to those atoms.", "The remaining notes are on the crystal's structure and ground state.", "r²SCAN+U can choose the wrong magnetic order, or give one to a crystal that really has none.", "A U can give moments to a compound with one d electron that really has none, as it does the metal SrVO₃, and VO₂, whose ions really pair.", "With a U, an order of the d orbitals can distort a crystal far more than it really does."], "caution": "The crystal's structure or ground state is in some doubt; see the notes after the results.", "structure": {"cell": {"a": 7.695, "b": 9.563, "c": 6.2, "beta": 112.9}, "sites": [["Sr", "2a", 0, 0, 0], ["Ti", "2a", 0, 0.438, 0], ["Ti", "4c", 0.226, 0.7671, 0.5553], ["B", "2b", 0, 0.0463, 0.5], ["B", "2b", 0, 0.4902, 0.5], ["B", "4c", 0.2194, 0.7152, 0.0607], ["O", "2b", 0, 0.6319, 0.5], ["O", "2b", 0, 0.9011, 0.5], ["O", "4c", 0.0602, 0.4176, 0.3464], ["O", "4c", 0.096, 0.1143, 0.3881], ["O", "4c", 0.1761, 0.7917, 0.2141], ["O", "4c", 0.1886, 0.5717, 0.0341], ["O", "4c", 0.1962, 0.2786, 0.0763]], "relaxed_in": "r²SCAN+U (U = 1.4 eV on Ti)", "starting_structure": "a calculated one from the Alexandria database"}, "values": {"mean_charges_e": {"Sr": 1.67, "Ti": 2.24, "B": 2.42, "O": -1.51}, "charges_of_unlike_sites_e": {"Ti1": 2.45, "Ti2": 2.14, "O1": -1.53, "O2": -1.53, "O3": -1.48, "O4": -1.52, "O5": -1.55, "O6": -1.45, "O7": -1.52}, "mean_basin_volumes_Å3": {"Sr": 15.9, "Ti": 7.8, "B": 1.5, "O": 13.7}}, "ground_state": {"method": "r²SCAN+U", "program": "our DFT code", "energy_above_hull_meV_per_atom": 14, "magnetic_order": "antiferromagnetic", "kind_of_order_is_decided_in_this_method": false}, "notes_on_the_results": {"notes": ["The remaining notes are on the crystal's structure and ground state.", "The crystal's relaxation began in space group R32 with 20 atoms in the primitive cell, and didn't keep that symmetry.", "Against the structure on which the magnetic orders were first compared, the lowest one's relaxation strains the crystal by up to 1.5% and shifts atoms by up to 0.10 Å."]}, "run_times": {"this_property": ["Our DFT code, r²SCAN+U single point with Bader charges (40 atoms, 256 k-points, spin-polarised): 5.0 min on 16 vCPUs (AMD EPYC)."]}}